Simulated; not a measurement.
{"material": "amorphous Si₀.₉La₀.₁O₁.₁₉N₀.₅₁ on 4H-SiC", "family": "amorphous insulators on GaN and silicon carbide", "design": {"channel": "4H-SiC", "host": "Si", "guest": "La", "share": 0.1, "nitrogen": 0.3}, "what": "one periodic stack of amorphous Si₀.₉La₀.₁O₁.₁₉N₀.₅₁ and 4H-SiC(0001), with two interfaces", "formula": "La4C120H24N24O56Si157", "method": "Quenched from the melt with the learned potential PET-MAD, and partly relaxed in r²SCAN with the channel's inner planes held. The barriers use this stack's line-up, HSE06 edges for the channel, and dielectric-dependent PBE0 edges for the vibrating glass. The channel is two mirrored halves, whose backs are capped with hydrogen and face each other across a gap.", "check_against_measurements": {"summary": "Barriers for holes were compared with 18 photoemission values from three groups, mostly of simple oxides on GaN. A change of insulator within one group's values was 0.63 eV off, against 1.03 eV for predicting no change, but among the metal oxides alone it was hardly better than predicting no change. Barriers for electrons failed the same check (1.6 eV off, no better than no change), and oxynitrides, the interface's own dipole and the other properties are unchecked.", "properties": {"barrier for holes": {"bar": "missed, with an error in a change of 0.63 eV, where 0.5 was allowed and predicting no change gives 1.03", "least_change_taken_as_resolved": "0.65 eV"}}, "failed": {"barrier for electrons": "an error in a change of 1.63 eV, against a bar of 0.50 and 1.60 for predicting no change"}}, "known_limit": "Against 12 measured cases on GaN and SiC, ten of this method's conduction edges were within about 0.8 eV, as often high as low. MgO's was about 3 eV too low, and that of an oxide of Al and Ti 1.5 eV too high. So a change in the barrier for electrons between insulators was no better than predicting none.", "caveats": ["By our own rule, a cell is partly crystallised if its cations' strongest Bragg peak is over half a perfect crystal's. Glassy ones have 0.15 to 0.4 of it, and some lie between.", "The hybrid's gaps of these glasses can miss those of real films by about 2 eV either way. Silica's is 9.9 eV against a measured 8.9 (Afanas'ev and Stesmans, 2000), and MgO's barriers on GaN are 2.3 eV for holes and 0.1 for electrons, against a measured 1.2 and 2.8 (Supardan and colleagues, 2019)."], "against_photoemission": "This very pair wasn't compared. In the check's SiO₂ on 4H-SiC, the insulator's conduction edge over the channel's valence edge is 0.13 eV above one group's measured value, and the barrier for holes is 0.88 eV above one group's measured value. Nitrogen moves the valence edge, and this design may miss by another amount.", "quench_ps": 13.8, "partly_crystallised": false, "strongest_bragg_peak_of_the_cations": 0.158, "barriers_ev": {"electrons": 1.983, "holes": 1.413}, "r2scan_gap_at_one_k_point_ev": 2.143, "largest_force_left_ev_angstrom": 0.117, "structure_from_learned_potential": {"lattice_angstrom": [[9.228, 5.328, 0.0], [-9.228, 5.328, 0.0], [0.0, 0.0, 45.105]], "sites_fractional": [["Si", 0.0009, 0.4989, 0.6081], ["Si", 0.1722, 0.8441, 0.6073], ["Si", 0.9986, 0.9981, 0.6077], ["Si", 0.1632, 0.3344, 0.6065], ["Si", 0.3322, 0.6681, 0.6057], ["Si", 0.3369, 0.1772, 0.6077], ["Si", 0.4979, 0.5069, 0.6057], ["Si", 0.6608, 0.8336, 0.6077], ["Si", 0.498, 0.0045, 0.6073], ["Si", 0.6712, 0.3418, 0.6073], ["Si", 0.8317, 0.6708, 0.6096], ["Si", 0.8341, 0.1696, 0.6069], ["C", 0.1657, 0.6707, 0.5949], ["C", 0.336, 0.0093, 0.593], ["C", 0.1656, 0.1675, 0.5944], ["C", 0.3293, 0.5, 0.5921], ["C", 0.4985, 0.8377, 0.593], ["C", 0.5029, 0.3405, 0.5938], ["C", 0.6674, 0.6713, 0.5934], ["C", 0.8308, 0.9998, 0.5947], ["C", 0.6667, 0.1704, 0.5946], ["C", 0.8373, 0.5067, 0.5944], ["C", 0.9999, 0.8334, 0.5942], ["C", 0.9985, 0.3344, 0.5921], ["Si", 0.166, 0.6671, 0.552], ["Si", 0.3338, 0.0018, 0.5514], ["Si", 0.1664, 0.1664, 0.5519], ["Si", 0.3323, 0.4997, 0.551], ["Si", 0.5, 0.8342, 0.5514], ["Si", 0.5005, 0.3344, 0.5516], ["Si", 0.6673, 0.6677, 0.5516], ["Si", 0.8327, 0.9996, 0.552], ["Si", 0.6667, 0.1674, 0.5519], ["Si", 0.8343, 0.5017, 0.5521], ["Si", 0.9996, 0.8327, 0.552], ["Si", 0.9996, 0.3336, 0.5511], ["C", 0.1667, 0.5, 0.5379], ["C", 0.3333, 0.8333, 0.5379], ["C", 0.1667, 1.0, 0.5379], ["C", 0.3333, 0.3333, 0.5379], ["C", 0.5, 0.6667, 0.5379], ["C", 0.5, 0.1667, 0.5379], ["C", 0.6667, 0.5, 0.5379], ["C", 0.8333, 0.8333, 0.5379], ["C", 0.6667, 1.0, 0.5379], ["C", 0.8333, 0.3333, 0.5379], ["C", 0.0, 0.6667, 0.5379], ["C", 0.0, 0.1667, 0.5379], ["Si", 0.1667, 0.5, 0.4959], ["Si", 0.3333, 0.8333, 0.4959], ["Si", 0.1667, 1.0, 0.4959], ["Si", 0.3333, 0.3333, 0.4959], ["Si", 0.5, 0.6667, 0.4959], ["Si", 0.5, 0.1667, 0.4959], ["Si", 0.6667, 0.5, 0.4959], ["Si", 0.8333, 0.8333, 0.4959], ["Si", 0.6667, 1.0, 0.4959], ["Si", 0.8333, 0.3333, 0.4959], ["Si", 0.0, 0.6667, 0.4959], ["Si", 0.0, 0.1667, 0.4959], ["C", 0.1667, 0.6667, 0.4819], ["C", 0.3333, 0.0, 0.4819], ["C", 0.1667, 0.1667, 0.4819], ["C", 0.3333, 0.5, 0.4819], ["C", 0.5, 0.8333, 0.4819], ["C", 0.5, 0.3333, 0.4819], ["C", 0.6667, 0.6667, 0.4819], ["C", 0.8333, 0.0, 0.4819], ["C", 0.6667, 0.1667, 0.4819], ["C", 0.8333, 0.5, 0.4819], ["C", 0.0, 0.8333, 0.4819], ["C", 0.0, 0.3333, 0.4819], ["Si", 0.1667, 0.6667, 0.4401], ["Si", 0.3333, 0.0, 0.4401], ["Si", 0.1667, 0.1667, 0.4401], ["Si", 0.3333, 0.5, 0.4401], ["Si", 0.5, 0.8333, 0.4401], ["Si", 0.5, 0.3333, 0.4401], ["Si", 0.6667, 0.6667, 0.4401], ["Si", 0.8333, 0.0, 0.4401], ["Si", 0.6667, 0.1667, 0.4401], ["Si", 0.8333, 0.5, 0.4401], ["Si", 0.0, 0.8333, 0.4401], ["Si", 0.0, 0.3333, 0.4401], ["C", 1.0, 0.5, 0.4263], ["C", 0.1667, 0.8333, 0.4263], ["C", 0.0, 0.0, 0.4263], ["C", 0.1667, 0.3333, 0.4263], ["C", 0.3333, 0.6667, 0.4263], ["C", 0.3333, 0.1667, 0.4263], ["C", 0.5, 0.5, 0.4263], ["C", 0.6667, 0.8333, 0.4263], ["C", 0.5, 1.0, 0.4263], ["C", 0.6667, 0.3333, 0.4263], ["C", 0.8333, 0.6667, 0.4263], ["C", 0.8333, 0.1667, 0.4263], ["Si", 1.0, 0.5, 0.3843], ["Si", 0.1667, 0.8333, 0.3843], ["Si", 0.0, 0.0, 0.3843], ["Si", 0.1667, 0.3333, 0.3843], ["Si", 0.3333, 0.6667, 0.3843], ["Si", 0.3333, 0.1667, 0.3843], ["Si", 0.5, 0.5, 0.3843], ["Si", 0.6667, 0.8333, 0.3843], ["Si", 0.5, 1.0, 0.3843], ["Si", 0.6667, 0.3333, 0.3843], ["Si", 0.8333, 0.6667, 0.3843], ["Si", 0.8333, 0.1667, 0.3843], ["C", 0.1667, 0.6667, 0.3703], ["C", 0.3333, 0.0, 0.3703], ["C", 0.1667, 0.1667, 0.3703], ["C", 0.3333, 0.5, 0.3703], ["C", 0.5, 0.8333, 0.3703], ["C", 0.5, 0.3333, 0.3703], ["C", 0.6667, 0.6667, 0.3703], ["C", 0.8333, 0.0, 0.3703], ["C", 0.6667, 0.1667, 0.3703], ["C", 0.8333, 0.5, 0.3703], ["C", 0.0, 0.8333, 0.3703], ["C", 0.0, 0.3333, 0.3703], ["H", 0.1667, 0.6667, 0.3466], ["H", 0.3333, 0.0, 0.3466], ["H", 0.1667, 0.1667, 0.3466], ["H", 0.3333, 0.5, 0.3466], ["H", 0.5, 0.8333, 0.3466], ["H", 0.5, 0.3333, 0.3466], ["H", 0.6667, 0.6667, 0.3466], ["H", 0.8333, 0.0, 0.3466], ["H", 0.6667, 0.1667, 0.3466], ["H", 0.8333, 0.5, 0.3466], ["H", 0.0, 0.8333, 0.3466], ["H", 0.0, 0.3333, 0.3466], ["Si", 0.9966, 0.4894, 0.9974], ["Si", 0.1713, 0.8352, 0.998], ["Si", 0.005, 0.004, 0.9995], ["Si", 0.1646, 0.3314, 0.9997], ["Si", 0.3345, 0.6691, 0.0015], ["Si", 0.3368, 0.1675, 0.0016], ["Si", 0.5045, 0.4981, 0.0002], ["Si", 0.668, 0.8337, 0.0004], ["Si", 0.5012, 0.0004, 0.0006], ["Si", 0.6637, 0.3286, 0.0003], ["Si", 0.8334, 0.6728, 0.9975], ["Si", 0.8267, 0.1635, 0.0012], ["C", 0.1619, 0.6629, 0.0124], ["C", 0.3342, 0.9987, 0.0146], ["C", 0.1696, 0.1692, 0.0144], ["C", 0.3347, 0.4993, 0.0125], ["C", 0.5026, 0.8347, 0.0146], ["C", 0.5016, 0.3328, 0.0147], ["C", 0.6679, 0.6671, 0.014], ["C", 0.8358, 0.0006, 0.0134], ["C", 0.6643, 0.1654, 0.0156], ["C", 0.8334, 0.5013, 0.0106], ["C", 0.003, 0.8345, 0.0123], ["C", 0.9977, 0.3293, 0.0142], ["Si", 0.1648, 0.666, 0.0551], ["Si", 0.3333, 0.9994, 0.056], ["Si", 0.1668, 0.1671, 0.056], ["Si", 0.3336, 0.4997, 0.0555], ["Si", 0.5007, 0.8339, 0.0561], ["Si", 0.5003, 0.3331, 0.0563], ["Si", 0.6671, 0.6668, 0.0558], ["Si", 0.8341, 0.0002, 0.0557], ["Si", 0.6658, 0.1662, 0.0566], ["Si", 0.8339, 0.5008, 0.0546], ["Si", 0.0008, 0.8333, 0.055], ["Si", 0.9996, 0.3328, 0.0559], ["C", 0.1667, 0.5, 0.0697], ["C", 0.3333, 0.8333, 0.0697], ["C", 0.1667, 1.0, 0.0697], ["C", 0.3333, 0.3333, 0.0697], ["C", 0.5, 0.6667, 0.0697], ["C", 0.5, 0.1667, 0.0697], ["C", 0.6667, 0.5, 0.0697], ["C", 0.8333, 0.8333, 0.0697], ["C", 0.6667, 1.0, 0.0697], ["C", 0.8333, 0.3333, 0.0697], ["C", 0.0, 0.6667, 0.0697], ["C", 0.0, 0.1667, 0.0697], ["Si", 0.1667, 0.5, 0.1116], ["Si", 0.3333, 0.8333, 0.1116], ["Si", 0.1667, 1.0, 0.1116], ["Si", 0.3333, 0.3333, 0.1116], ["Si", 0.5, 0.6667, 0.1116], ["Si", 0.5, 0.1667, 0.1116], ["Si", 0.6667, 0.5, 0.1116], ["Si", 0.8333, 0.8333, 0.1116], ["Si", 0.6667, 1.0, 0.1116], ["Si", 0.8333, 0.3333, 0.1116], ["Si", 0.0, 0.6667, 0.1116], ["Si", 0.0, 0.1667, 0.1116], ["C", 0.1667, 0.6667, 0.1256], ["C", 0.3333, 0.0, 0.1256], ["C", 0.1667, 0.1667, 0.1256], ["C", 0.3333, 0.5, 0.1256], ["C", 0.5, 0.8333, 0.1256], ["C", 0.5, 0.3333, 0.1256], ["C", 0.6667, 0.6667, 0.1256], ["C", 0.8333, 0.0, 0.1256], ["C", 0.6667, 0.1667, 0.1256], ["C", 0.8333, 0.5, 0.1256], ["C", 0.0, 0.8333, 0.1256], ["C", 0.0, 0.3333, 0.1256], ["Si", 0.1667, 0.6667, 0.1675], ["Si", 0.3333, 0.0, 0.1675], ["Si", 0.1667, 0.1667, 0.1675], ["Si", 0.3333, 0.5, 0.1675], ["Si", 0.5, 0.8333, 0.1675], ["Si", 0.5, 0.3333, 0.1675], ["Si", 0.6667, 0.6667, 0.1675], ["Si", 0.8333, 0.0, 0.1675], ["Si", 0.6667, 0.1667, 0.1675], ["Si", 0.8333, 0.5, 0.1675], ["Si", 0.0, 0.8333, 0.1675], ["Si", 0.0, 0.3333, 0.1675], ["C", 1.0, 0.5, 0.1813], ["C", 0.1667, 0.8333, 0.1813], ["C", 0.0, 0.0, 0.1813], ["C", 0.1667, 0.3333, 0.1813], ["C", 0.3333, 0.6667, 0.1813], ["C", 0.3333, 0.1667, 0.1813], ["C", 0.5, 0.5, 0.1813], ["C", 0.6667, 0.8333, 0.1813], ["C", 0.5, 1.0, 0.1813], ["C", 0.6667, 0.3333, 0.1813], ["C", 0.8333, 0.6667, 0.1813], ["C", 0.8333, 0.1667, 0.1813], ["Si", 1.0, 0.5, 0.2233], ["Si", 0.1667, 0.8333, 0.2233], ["Si", 0.0, 0.0, 0.2233], ["Si", 0.1667, 0.3333, 0.2233], ["Si", 0.3333, 0.6667, 0.2233], ["Si", 0.3333, 0.1667, 0.2233], ["Si", 0.5, 0.5, 0.2233], ["Si", 0.6667, 0.8333, 0.2233], ["Si", 0.5, 1.0, 0.2233], ["Si", 0.6667, 0.3333, 0.2233], ["Si", 0.8333, 0.6667, 0.2233], ["Si", 0.8333, 0.1667, 0.2233], ["C", 0.1667, 0.6667, 0.2373], ["C", 0.3333, 0.0, 0.2373], ["C", 0.1667, 0.1667, 0.2373], ["C", 0.3333, 0.5, 0.2373], ["C", 0.5, 0.8333, 0.2373], ["C", 0.5, 0.3333, 0.2373], ["C", 0.6667, 0.6667, 0.2373], ["C", 0.8333, 0.0, 0.2373], ["C", 0.6667, 0.1667, 0.2373], ["C", 0.8333, 0.5, 0.2373], ["C", 0.0, 0.8333, 0.2373], ["C", 0.0, 0.3333, 0.2373], ["H", 0.1667, 0.6667, 0.261], ["H", 0.3333, 0.0, 0.261], ["H", 0.1667, 0.1667, 0.261], ["H", 0.3333, 0.5, 0.261], ["H", 0.5, 0.8333, 0.261], ["H", 0.5, 0.3333, 0.261], ["H", 0.6667, 0.6667, 0.261], ["H", 0.8333, 0.0, 0.261], ["H", 0.6667, 0.1667, 0.261], ["H", 0.8333, 0.5, 0.261], ["H", 0.0, 0.8333, 0.261], ["H", 0.0, 0.3333, 0.261], ["Si", 0.7329, 0.4974, 0.6673], ["N", 0.4606, 0.6444, 0.6956], ["N", 0.2065, 0.8665, 0.9588], ["O", 0.3193, 0.3121, 0.7], ["Si", 0.4844, 0.6646, 0.6573], ["O", 0.702, 0.5381, 0.8239], ["O", 0.7389, 0.0341, 0.8245], ["O", 0.7945, 0.1582, 0.9653], ["O", 0.8583, 0.8975, 0.9177], ["O", 0.379, 0.3846, 0.9179], ["O", 0.15, 0.275, 0.7624], ["Si", 0.915, 0.8426, 0.6682], ["N", 0.8999, 0.2485, 0.862], ["N", 0.6818, 0.3231, 0.8555], ["Si", 0.2988, 0.2385, 0.8982], ["N", 0.0022, 0.2031, 0.8055], ["La", 0.105, 0.0521, 0.7217], ["O", 0.1433, 0.3288, 0.6427], ["Si", 0.0001, 0.3235, 0.6582], ["N", 0.6879, 0.2008, 0.9108], ["O", 0.2008, 0.881, 0.6429], ["O", 0.2572, 0.4109, 0.8203], ["O", 0.4773, 0.5041, 0.8557], ["La", 0.0009, 0.6541, 0.7234], ["O", 0.5209, 0.5893, 0.8006], ["Si", 0.358, 0.8378, 0.9479], ["O", 0.6863, 0.3643, 0.6432], ["O", 0.9649, 0.8332, 0.7479], ["O", 0.9498, 0.761, 0.8486], ["O", 0.6494, 0.2967, 0.9644], ["Si", 0.4108, 0.2569, 0.6776], ["O", 0.8425, 0.91, 0.6906], ["Si", 0.2244, 0.6361, 0.8981], ["O", 0.8842, 0.8622, 0.8008], ["Si", 0.3566, 0.8589, 0.8154], ["Si", 0.4705, 0.4794, 0.7077], ["O", 0.1496, 0.3287, 0.9632], ["O", 0.9823, 0.2835, 0.6924], ["N", 0.5503, 0.3003, 0.7882], ["Si", 0.9104, 0.1262, 0.8371], ["N", 0.1695, 0.0799, 0.9145], ["N", 0.5632, 0.4257, 0.6837], ["N", 0.81, 0.4841, 0.7567], ["Si", 0.9961, 0.0546, 0.9266], ["O", 0.2329, 0.2888, 0.8714], ["O", 0.3461, 0.664, 0.6417], ["Si", 0.1927, 0.0208, 0.9498], ["N", 0.9526, 0.19, 0.9196], ["O", 0.3691, 0.5714, 0.7563], ["N", 0.5405, 0.4786, 0.7424], ["Si", 0.9005, 0.416, 0.7749], ["O", 0.8228, 0.6955, 0.9612], ["La", 0.7709, 0.067, 0.7063], ["O", 0.337, 0.6951, 0.9661], ["O", 0.0802, 0.5298, 0.7718], ["Si", 0.5425, 0.4867, 0.9292], ["O", 0.5242, 0.486, 0.9648], ["Si", 0.6462, 0.9084, 0.8487], ["Si", 0.6, 0.6059, 0.832], ["Si", 0.8502, 0.8649, 0.7661], ["O", 0.9869, 0.5318, 0.8488], ["O", 0.6876, 0.9879, 0.8817], ["O", 0.0035, 0.4698, 0.6442], ["O", 0.4336, 0.2051, 0.8887], ["Si", 0.1825, 0.2701, 0.7991], ["O", 0.3447, 0.0689, 0.7535], ["Si", 0.6298, 0.3818, 0.7532], ["O", 0.2599, 0.1711, 0.7995], ["O", 0.5915, 0.2395, 0.7312], ["N", 0.135, 0.7253, 0.8885], ["N", 0.371, 0.7897, 0.9134], ["Si", 0.6562, 0.1609, 0.949], ["O", 0.3327, 0.1604, 0.9651], ["Si", 0.4566, 0.0743, 0.7257], ["O", 0.9904, 0.9745, 0.6435], ["Si", 0.7507, 0.7737, 0.9408], ["O", 0.1401, 0.4855, 0.9166], ["O", 0.6788, 0.8364, 0.9642], ["O", 0.9859, 0.4465, 0.9616], ["Si", 0.3884, 0.1409, 0.7883], ["O", 0.6295, 0.8125, 0.6444], ["Si", 0.8839, 0.8626, 0.8379], ["O", 0.2479, 0.679, 0.7303], ["La", 0.3554, 0.9453, 0.8806], ["O", 0.3497, 0.2033, 0.644], ["Si", 0.5315, 0.605, 0.7656], ["N", 0.5082, 0.946, 0.7217], ["O", 0.4045, 0.0319, 0.8109], ["Si", 0.967, 0.1878, 0.7688], ["N", 0.0343, 0.0144, 0.962], ["Si", 0.3402, 0.9462, 0.6653], ["O", 0.2068, 0.8069, 0.8347], ["O", 0.0407, 0.8485, 0.6899], ["Si", 0.811, 0.1532, 0.8937], ["Si", 0.8609, 0.3665, 0.8457], ["O", 0.4845, 0.0058, 0.6439], ["O", 0.8458, 0.5067, 0.6911], ["Si", 0.0496, 0.361, 0.9403], ["Si", 0.0596, 0.7023, 0.8554], ["O", 0.6426, 0.4308, 0.9127], ["O", 0.4885, 0.5289, 0.6414], ["N", 0.9624, 0.023, 0.8538], ["N", 0.3465, 0.7715, 0.7863], ["N", 0.8946, 0.0313, 0.7504], ["Si", 0.2589, 0.6331, 0.7654], ["N", 0.8215, 0.3615, 0.8087], ["O", 0.4742, 0.8676, 0.8422], ["N", 0.6929, 0.7764, 0.8447], ["O", 0.3109, 0.8014, 0.6826], ["N", 0.3752, 0.0855, 0.6916], ["Si", 0.3937, 0.7706, 0.7097], ["Si", 0.3045, 0.4473, 0.8553], ["O", 0.2746, 0.5698, 0.869], ["O", 0.8858, 0.2725, 0.7567], ["O", 0.6772, 0.7588, 0.7579], ["O", 0.6222, 0.6554, 0.9201], ["Si", 0.6181, 0.2986, 0.8913], ["Si", 0.6704, 0.3745, 0.818], ["N", 0.8187, 0.6721, 0.6489], ["O", 0.8514, 0.1827, 0.6433], ["N", 0.5063, 0.0001, 0.9611]]}, "structure_after_r2scan": {"lattice_angstrom": [[9.228, 5.328, 0.0], [-9.228, 5.328, 0.0], [0.0, 0.0, 45.105]], "sites_fractional": [["Si", 0.0001, 0.4975, 0.6082], ["Si", 0.1714, 0.8416, 0.6076], ["Si", 0.9979, 0.9961, 0.6081], ["Si", 0.1621, 0.3326, 0.607], ["Si", 0.3318, 0.6661, 0.6061], ["Si", 0.3359, 0.1748, 0.608], ["Si", 0.497, 0.5045, 0.6057], ["Si", 0.6597, 0.8313, 0.6079], ["Si", 0.4969, 0.0019, 0.6075], ["Si", 0.6704, 0.3399, 0.6074], ["Si", 0.8306, 0.6689, 0.6097], ["Si", 0.8332, 0.1679, 0.6071], ["C", 0.1654, 0.669, 0.595], ["C", 0.335, 0.0074, 0.5932], ["C", 0.1649, 0.166, 0.5947], ["C", 0.3283, 0.498, 0.5923], ["C", 0.4978, 0.836, 0.5932], ["C", 0.5018, 0.3383, 0.5939], ["C", 0.6666, 0.6693, 0.5933], ["C", 0.8304, 0.9983, 0.595], ["C", 0.6656, 0.1685, 0.5947], ["C", 0.8365, 0.5051, 0.5944], ["C", 0.9995, 0.832, 0.5943], ["C", 0.9978, 0.333, 0.5922], ["Si", 0.166, 0.6668, 0.5522], ["Si", 0.3337, 0.0016, 0.5517], ["Si", 0.1662, 0.1661, 0.5522], ["Si", 0.3319, 0.4992, 0.5512], ["Si", 0.4998, 0.834, 0.5516], ["Si", 0.5003, 0.3341, 0.5518], ["Si", 0.6672, 0.6674, 0.5518], ["Si", 0.8325, 0.9992, 0.5523], ["Si", 0.6664, 0.1669, 0.5521], ["Si", 0.8344, 0.5015, 0.5522], ["Si", 0.9995, 0.8323, 0.5522], ["Si", 0.9996, 0.3333, 0.5513], ["C", 0.1667, 0.5, 0.5379], ["C", 0.3333, 0.8333, 0.5379], ["C", 0.1667, 1.0, 0.5379], ["C", 0.3333, 0.3333, 0.5379], ["C", 0.5, 0.6667, 0.5379], ["C", 0.5, 0.1667, 0.5379], ["C", 0.6667, 0.5, 0.5379], ["C", 0.8333, 0.8333, 0.5379], ["C", 0.6667, 1.0, 0.5379], ["C", 0.8333, 0.3333, 0.5379], ["C", 0.0, 0.6667, 0.5379], ["C", 0.0, 0.1667, 0.5379], ["Si", 0.1667, 0.5, 0.4959], ["Si", 0.3333, 0.8333, 0.4959], ["Si", 0.1667, 1.0, 0.4959], ["Si", 0.3333, 0.3333, 0.4959], ["Si", 0.5, 0.6667, 0.4959], ["Si", 0.5, 0.1667, 0.4959], ["Si", 0.6667, 0.5, 0.4959], ["Si", 0.8333, 0.8333, 0.4959], ["Si", 0.6667, 1.0, 0.4959], ["Si", 0.8333, 0.3333, 0.4959], ["Si", 0.0, 0.6667, 0.4959], ["Si", 0.0, 0.1667, 0.4959], ["C", 0.1667, 0.6667, 0.4819], ["C", 0.3333, 0.0, 0.4819], ["C", 0.1667, 0.1667, 0.4819], ["C", 0.3333, 0.5, 0.4819], ["C", 0.5, 0.8333, 0.4819], ["C", 0.5, 0.3333, 0.4819], ["C", 0.6667, 0.6667, 0.4819], ["C", 0.8333, 0.0, 0.4819], ["C", 0.6667, 0.1667, 0.4819], ["C", 0.8333, 0.5, 0.4819], ["C", 0.0, 0.8333, 0.4819], ["C", 0.0, 0.3333, 0.4819], ["Si", 0.1667, 0.6667, 0.4401], ["Si", 0.3333, 0.0, 0.4401], ["Si", 0.1667, 0.1667, 0.4401], ["Si", 0.3333, 0.5, 0.4401], ["Si", 0.5, 0.8333, 0.4401], ["Si", 0.5, 0.3333, 0.4401], ["Si", 0.6667, 0.6667, 0.4401], ["Si", 0.8333, 0.0, 0.4401], ["Si", 0.6667, 0.1667, 0.4401], ["Si", 0.8333, 0.5, 0.4401], ["Si", 0.0, 0.8333, 0.4401], ["Si", 0.0, 0.3333, 0.4401], ["C", 1.0, 0.5, 0.4263], ["C", 0.1667, 0.8333, 0.4263], ["C", 0.0, 0.0, 0.4263], ["C", 0.1667, 0.3333, 0.4263], ["C", 0.3333, 0.6667, 0.4263], ["C", 0.3333, 0.1667, 0.4263], ["C", 0.5, 0.5, 0.4263], ["C", 0.6667, 0.8333, 0.4263], ["C", 0.5, 1.0, 0.4263], ["C", 0.6667, 0.3333, 0.4263], ["C", 0.8333, 0.6667, 0.4263], ["C", 0.8333, 0.1667, 0.4263], ["Si", 1.0, 0.5, 0.3843], ["Si", 0.1667, 0.8333, 0.3843], ["Si", 0.0, 0.0, 0.3843], ["Si", 0.1667, 0.3333, 0.3843], ["Si", 0.3333, 0.6667, 0.3843], ["Si", 0.3333, 0.1667, 0.3843], ["Si", 0.5, 0.5, 0.3843], ["Si", 0.6667, 0.8333, 0.3843], ["Si", 0.5, 1.0, 0.3843], ["Si", 0.6667, 0.3333, 0.3843], ["Si", 0.8333, 0.6667, 0.3843], ["Si", 0.8333, 0.1667, 0.3843], ["C", 0.1667, 0.6667, 0.3703], ["C", 0.3333, 0.0, 0.3703], ["C", 0.1667, 0.1667, 0.3703], ["C", 0.3333, 0.5, 0.3703], ["C", 0.5, 0.8333, 0.3703], ["C", 0.5, 0.3333, 0.3703], ["C", 0.6667, 0.6667, 0.3703], ["C", 0.8333, 0.0, 0.3703], ["C", 0.6667, 0.1667, 0.3703], ["C", 0.8333, 0.5, 0.3703], ["C", 0.0, 0.8333, 0.3703], ["C", 0.0, 0.3333, 0.3703], ["H", 0.1667, 0.6667, 0.3466], ["H", 0.3333, 0.0, 0.3466], ["H", 0.1667, 0.1667, 0.3466], ["H", 0.3333, 0.5, 0.3466], ["H", 0.5, 0.8333, 0.3466], ["H", 0.5, 0.3333, 0.3466], ["H", 0.6667, 0.6667, 0.3466], ["H", 0.8333, 0.0, 0.3466], ["H", 0.6667, 0.1667, 0.3466], ["H", 0.8333, 0.5, 0.3466], ["H", 0.0, 0.8333, 0.3466], ["H", 0.0, 0.3333, 0.3466], ["Si", 0.9969, 0.488, 0.9975], ["Si", 0.1713, 0.8335, 0.9982], ["Si", 0.0046, 0.0022, 0.9997], ["Si", 0.1646, 0.3301, 0.0001], ["Si", 0.3346, 0.6676, 0.0013], ["Si", 0.3362, 0.1661, 0.0018], ["Si", 0.5044, 0.4962, 0.0001], ["Si", 0.6678, 0.8316, 0.0004], ["Si", 0.5008, 0.999, 0.0007], ["Si", 0.6637, 0.3271, 0.0003], ["Si", 0.833, 0.6705, 0.9978], ["Si", 0.8271, 0.1621, 0.0015], ["C", 0.1621, 0.6613, 0.0125], ["C", 0.3341, 0.9976, 0.0148], ["C", 0.1692, 0.1678, 0.0146], ["C", 0.3351, 0.4984, 0.0124], ["C", 0.5025, 0.8332, 0.0145], ["C", 0.5014, 0.3313, 0.0147], ["C", 0.6672, 0.6651, 0.0141], ["C", 0.8352, 0.9989, 0.0135], ["C", 0.6646, 0.1643, 0.0157], ["C", 0.8335, 0.4997, 0.0106], ["C", 0.0026, 0.8326, 0.0125], ["C", 0.9976, 0.3279, 0.0144], ["Si", 0.1647, 0.6656, 0.0551], ["Si", 0.3334, 0.9993, 0.056], ["Si", 0.1668, 0.1669, 0.056], ["Si", 0.3338, 0.4996, 0.0553], ["Si", 0.5008, 0.8337, 0.056], ["Si", 0.5003, 0.3328, 0.0562], ["Si", 0.6668, 0.6664, 0.0557], ["Si", 0.8341, 0.9999, 0.0557], ["Si", 0.6656, 0.1659, 0.0566], ["Si", 0.8338, 0.5005, 0.0546], ["Si", 0.0007, 0.8329, 0.055], ["Si", 0.9995, 0.3324, 0.0559], ["C", 0.1667, 0.5, 0.0697], ["C", 0.3333, 0.8333, 0.0697], ["C", 0.1667, 1.0, 0.0697], ["C", 0.3333, 0.3333, 0.0697], ["C", 0.5, 0.6667, 0.0697], ["C", 0.5, 0.1667, 0.0697], ["C", 0.6667, 0.5, 0.0697], ["C", 0.8333, 0.8333, 0.0697], ["C", 0.6667, 1.0, 0.0697], ["C", 0.8333, 0.3333, 0.0697], ["C", 0.0, 0.6667, 0.0697], ["C", 0.0, 0.1667, 0.0697], ["Si", 0.1667, 0.5, 0.1116], ["Si", 0.3333, 0.8333, 0.1116], ["Si", 0.1667, 1.0, 0.1116], ["Si", 0.3333, 0.3333, 0.1116], ["Si", 0.5, 0.6667, 0.1116], ["Si", 0.5, 0.1667, 0.1116], ["Si", 0.6667, 0.5, 0.1116], ["Si", 0.8333, 0.8333, 0.1116], ["Si", 0.6667, 1.0, 0.1116], ["Si", 0.8333, 0.3333, 0.1116], ["Si", 0.0, 0.6667, 0.1116], ["Si", 0.0, 0.1667, 0.1116], ["C", 0.1667, 0.6667, 0.1256], ["C", 0.3333, 0.0, 0.1256], ["C", 0.1667, 0.1667, 0.1256], ["C", 0.3333, 0.5, 0.1256], ["C", 0.5, 0.8333, 0.1256], ["C", 0.5, 0.3333, 0.1256], ["C", 0.6667, 0.6667, 0.1256], ["C", 0.8333, 0.0, 0.1256], ["C", 0.6667, 0.1667, 0.1256], ["C", 0.8333, 0.5, 0.1256], ["C", 0.0, 0.8333, 0.1256], ["C", 0.0, 0.3333, 0.1256], ["Si", 0.1667, 0.6667, 0.1675], ["Si", 0.3333, 0.0, 0.1675], ["Si", 0.1667, 0.1667, 0.1675], ["Si", 0.3333, 0.5, 0.1675], ["Si", 0.5, 0.8333, 0.1675], ["Si", 0.5, 0.3333, 0.1675], ["Si", 0.6667, 0.6667, 0.1675], ["Si", 0.8333, 0.0, 0.1675], ["Si", 0.6667, 0.1667, 0.1675], ["Si", 0.8333, 0.5, 0.1675], ["Si", 0.0, 0.8333, 0.1675], ["Si", 0.0, 0.3333, 0.1675], ["C", 1.0, 0.5, 0.1813], ["C", 0.1667, 0.8333, 0.1813], ["C", 0.0, 0.0, 0.1813], ["C", 0.1667, 0.3333, 0.1813], ["C", 0.3333, 0.6667, 0.1813], ["C", 0.3333, 0.1667, 0.1813], ["C", 0.5, 0.5, 0.1813], ["C", 0.6667, 0.8333, 0.1813], ["C", 0.5, 1.0, 0.1813], ["C", 0.6667, 0.3333, 0.1813], ["C", 0.8333, 0.6667, 0.1813], ["C", 0.8333, 0.1667, 0.1813], ["Si", 1.0, 0.5, 0.2233], ["Si", 0.1667, 0.8333, 0.2233], ["Si", 0.0, 0.0, 0.2233], ["Si", 0.1667, 0.3333, 0.2233], ["Si", 0.3333, 0.6667, 0.2233], ["Si", 0.3333, 0.1667, 0.2233], ["Si", 0.5, 0.5, 0.2233], ["Si", 0.6667, 0.8333, 0.2233], ["Si", 0.5, 1.0, 0.2233], ["Si", 0.6667, 0.3333, 0.2233], ["Si", 0.8333, 0.6667, 0.2233], ["Si", 0.8333, 0.1667, 0.2233], ["C", 0.1667, 0.6667, 0.2373], ["C", 0.3333, 0.0, 0.2373], ["C", 0.1667, 0.1667, 0.2373], ["C", 0.3333, 0.5, 0.2373], ["C", 0.5, 0.8333, 0.2373], ["C", 0.5, 0.3333, 0.2373], ["C", 0.6667, 0.6667, 0.2373], ["C", 0.8333, 0.0, 0.2373], ["C", 0.6667, 0.1667, 0.2373], ["C", 0.8333, 0.5, 0.2373], ["C", 0.0, 0.8333, 0.2373], ["C", 0.0, 0.3333, 0.2373], ["H", 0.1667, 0.6667, 0.261], ["H", 0.3333, 0.0, 0.261], ["H", 0.1667, 0.1667, 0.261], ["H", 0.3333, 0.5, 0.261], ["H", 0.5, 0.8333, 0.261], ["H", 0.5, 0.3333, 0.261], ["H", 0.6667, 0.6667, 0.261], ["H", 0.8333, 0.0, 0.261], ["H", 0.6667, 0.1667, 0.261], ["H", 0.8333, 0.5, 0.261], ["H", 0.0, 0.8333, 0.261], ["H", 0.0, 0.3333, 0.261], ["Si", 0.7316, 0.4944, 0.6673], ["N", 0.4614, 0.6389, 0.6957], ["N", 0.2076, 0.864, 0.9591], ["O", 0.3185, 0.3041, 0.7008], ["Si", 0.4842, 0.66, 0.6575], ["O", 0.7064, 0.5295, 0.8236], ["O", 0.7419, 0.0235, 0.8255], ["O", 0.7957, 0.1561, 0.9656], ["O", 0.8599, 0.8934, 0.9181], ["O", 0.3808, 0.3794, 0.918], ["O", 0.1537, 0.2627, 0.7634], ["Si", 0.9151, 0.8392, 0.6686], ["N", 0.9016, 0.2382, 0.8626], ["N", 0.6839, 0.3141, 0.8557], ["Si", 0.3013, 0.2332, 0.8985], ["N", 0.0077, 0.1917, 0.8068], ["La", 0.1061, 0.0416, 0.7222], ["O", 0.1403, 0.3262, 0.6433], ["Si", 0.9973, 0.3228, 0.6584], ["N", 0.6905, 0.1961, 0.9112], ["O", 0.1994, 0.8742, 0.6432], ["O", 0.2609, 0.4039, 0.8206], ["O", 0.481, 0.4919, 0.8559], ["La", 0.0036, 0.6442, 0.7236], ["O", 0.5221, 0.5775, 0.8009], ["Si", 0.359, 0.8362, 0.9477], ["O", 0.6863, 0.3618, 0.6432], ["O", 0.9681, 0.8217, 0.7486], ["O", 0.9488, 0.7475, 0.8493], ["O", 0.6497, 0.2935, 0.9645], ["Si", 0.41, 0.2507, 0.6779], ["O", 0.8463, 0.9094, 0.6913], ["Si", 0.2299, 0.6318, 0.8981], ["O", 0.8878, 0.8506, 0.8014], ["Si", 0.3585, 0.8467, 0.8156], ["Si", 0.4707, 0.4723, 0.7082], ["O", 0.1502, 0.3264, 0.9637], ["O", 0.9786, 0.2874, 0.6928], ["N", 0.5554, 0.2897, 0.788], ["Si", 0.913, 0.1151, 0.8382], ["N", 0.1717, 0.0762, 0.9148], ["N", 0.5611, 0.4199, 0.6835], ["N", 0.8152, 0.4727, 0.7567], ["Si", 0.9977, 0.0505, 0.9269], ["O", 0.235, 0.2803, 0.8713], ["O", 0.3462, 0.6607, 0.642], ["Si", 0.193, 0.0172, 0.9501], ["N", 0.9541, 0.1856, 0.9202], ["O", 0.3714, 0.5582, 0.7561], ["N", 0.5446, 0.4696, 0.7426], ["Si", 0.9051, 0.4053, 0.7751], ["O", 0.8236, 0.693, 0.9616], ["La", 0.7754, 0.0686, 0.7089], ["O", 0.3375, 0.6941, 0.966], ["O", 0.0846, 0.5174, 0.7716], ["Si", 0.5447, 0.4816, 0.9292], ["O", 0.5258, 0.4827, 0.9648], ["Si", 0.6467, 0.898, 0.8495], ["Si", 0.6032, 0.5957, 0.8321], ["Si", 0.8535, 0.8536, 0.7668], ["O", 0.9911, 0.52, 0.8492], ["O", 0.6899, 0.9793, 0.8825], ["O", 0.0027, 0.4698, 0.6443], ["O", 0.4355, 0.1987, 0.8892], ["Si", 0.1878, 0.2606, 0.8], ["O", 0.3484, 0.0605, 0.7539], ["Si", 0.6346, 0.3733, 0.7531], ["O", 0.2674, 0.1636, 0.8009], ["O", 0.5953, 0.232, 0.7307], ["N", 0.1377, 0.7168, 0.8881], ["N", 0.3734, 0.7888, 0.9132], ["Si", 0.6574, 0.1577, 0.9493], ["O", 0.3319, 0.1576, 0.9654], ["Si", 0.4589, 0.0679, 0.7256], ["O", 0.9905, 0.9711, 0.6439], ["Si", 0.7511, 0.7694, 0.941], ["O", 0.1434, 0.4822, 0.917], ["O", 0.6785, 0.8321, 0.9642], ["O", 0.9875, 0.4447, 0.9617], ["Si", 0.3932, 0.1315, 0.7886], ["O", 0.6287, 0.8082, 0.6445], ["Si", 0.8851, 0.8511, 0.8386], ["O", 0.2531, 0.6733, 0.7309], ["La", 0.3507, 0.9398, 0.8796], ["O", 0.3476, 0.1977, 0.6444], ["Si", 0.5343, 0.5943, 0.7659], ["N", 0.5118, 0.9409, 0.7218], ["O", 0.4062, 0.0202, 0.8111], ["Si", 0.9716, 0.1761, 0.7703], ["N", 0.0354, 0.0115, 0.9622], ["Si", 0.3387, 0.9393, 0.6655], ["O", 0.2062, 0.7948, 0.8341], ["O", 0.0402, 0.8418, 0.6901], ["Si", 0.8113, 0.145, 0.8942], ["Si", 0.8633, 0.3556, 0.8459], ["O", 0.4827, 0.9999, 0.6441], ["O", 0.8426, 0.5032, 0.6914], ["Si", 0.0508, 0.3582, 0.9406], ["Si", 0.0601, 0.6902, 0.8551], ["O", 0.6439, 0.4243, 0.9128], ["O", 0.4884, 0.5249, 0.6415], ["N", 0.9643, 0.0109, 0.8547], ["N", 0.3522, 0.758, 0.787], ["N", 0.8981, 0.0203, 0.7517], ["Si", 0.2633, 0.622, 0.7655], ["N", 0.8259, 0.3524, 0.809], ["O", 0.4753, 0.8584, 0.843], ["N", 0.6939, 0.7659, 0.8453], ["O", 0.3099, 0.796, 0.6834], ["N", 0.3753, 0.0791, 0.6919], ["Si", 0.397, 0.7654, 0.7098], ["Si", 0.3092, 0.44, 0.8555], ["O", 0.2828, 0.5635, 0.8699], ["O", 0.8883, 0.2584, 0.7578], ["O", 0.6808, 0.7482, 0.7587], ["O", 0.6241, 0.6501, 0.9201], ["Si", 0.6208, 0.2925, 0.8914], ["Si", 0.6751, 0.366, 0.8179], ["N", 0.8181, 0.6695, 0.6492], ["O", 0.8503, 0.1824, 0.6435], ["N", 0.5069, 0.9983, 0.9611]]}, "definitions": "The barrier for holes is the channel's valence edge less the insulator's, and that for electrons is the insulator's conduction edge less the channel's. By our own rule, the glass's valence edge passes over one filled level for every 20 anions, which in oxides usually puts it 0.2 to 0.7 eV under the highest, and with nitrogen can put it further. Its conduction edge passes over up to as many empty levels that are spread over fewer than ten atoms.", "run_times": ["r²SCAN and HSE06 on the channel's crystal (8 atoms): 8 s on 16 vCPUs (Intel Xeon).", "melt, quench and vibrations of the glass with PET-MAD, 6 runs (116 atoms): 2,713 to 3,152 s each on 4 vCPUs (AMD EPYC).", "r²SCAN relaxation of the glass in the DFT code, 6 runs (116 atoms): 167 to 418 s each on 16 vCPUs (AMD EPYC, Intel Xeon).", "levels of the glass in the DFT code, once with HSE06 and twice with dielectric-dependent PBE0, 6 runs (116 atoms): 195 to 285 s each on 16 vCPUs (AMD EPYC).", "melt and quench of the insulator on the channel with PET-MAD, 10 runs (289 atoms): 888 to 1,805 s each on 16 vCPUs (AMD EPYC, Intel Xeon).", "r²SCAN relaxation of the stack in the DFT code, 10 runs (385 atoms): 167 to 795 s each on 16 vCPUs (AMD EPYC, Intel Xeon)."]}